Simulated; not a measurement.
{"formula": "Tl2TeBr6", "space_group": "P4/mnc", "property": "Seebeck coefficient against doping and temperature", "of": {"carriers": "holes"}, "method": {"name": "Boltzmann equation at a constant relaxation time, on r²SCAN's bands with spin–orbit coupling and without rVV10", "program": "The DFT code and BoltzTraP2 26.3.1", "known_error": "In our only tests with gaps over 1 eV in r²SCAN, on three oxides and TiCoSb, whose gaps reach 2.2 eV, it fell short of all 14 measured coefficients, typically by a third. Our checks add no k-points between the lines that a note describes, so a value can occasionally be off by several times what they show, above all where many bands cross near an edge, as in a supercell."}, "notes": ["Each mass is that of one parabolic band with as many holes and the same conductivity or Seebeck coefficient.", "The values without an axis are for grains of all orientations side by side.", "While one sign of carrier conducts, the coefficient depends on how the relaxation time changes with energy, and not on its length. The second set of values has scattering in proportion to the density of states, which in doped crystals missed measurements by more, nearly always falling short, and sometimes had the wrong sign.", "The highest power factor is sought among the dopings of 10¹⁷ to 10²¹ per cm³ that give the coefficient the carriers' own sign, and leave the Fermi level within 0.5 eV of the gap.", "Doping only moves the Fermi level in the static crystal's bands, which is crude at 10²¹ per cm³. Phonon drag and polarons are left out, and whether the crystal can be so doped or so heated isn't calculated.", "The remaining notes are on the crystal's structure and ground state.", "Without spin–orbit coupling, the gap in r²SCAN+rVV10 of a halide of Tl or Pb is typically about 10% too narrow.", "With spin–orbit coupling a gap in r²SCAN+rVV10 is usually too narrow, so it needn't be nearer the real one than the gap without."], "structure": {"cell": {"a": 7.28, "c": 10.987}, "sites": [["Tl", "4d", 0, 0.5, 0.25], ["Te", "2a", 0, 0, 0], ["Br", "4e", 0, 0, 0.2476], ["Br", "8h", 0.2052, 0.3097, 0]], "relaxed_in": "r²SCAN+rVV10", "starting_structure": "a measured one from the Crystallography Open Database"}, "values": {"net_doping_per_cm3": [1e+18, 1e+19, 1e+20, 1e+21], "seebeck_coefficient_microvolt_per_K": {"300 K": [730, 531, 333, 135], "600 K": [768, 570, 371, 168], "900 K": [780, 582, 383, 177]}, "seebeck_coefficient_with_scattering_by_density_of_states_microvolt_per_K": {"300 K": [725, 526, 330, 149], "600 K": [800, 602, 404, 208], "900 K": [818, 619, 420, 218]}, "seebeck_coefficient_by_axis_microvolt_per_K": {"a": {"300 K": [721, 522, 324, 126], "600 K": [760, 562, 363, 160], "900 K": [773, 575, 376, 170]}, "c": {"300 K": [757, 558, 360, 159], "600 K": [null, null, null, null], "900 K": [null, null, null, null]}}, "conductivity_over_relaxation_time_1e18_per_ohm_m_s": {"300 K": [0.0075, 0.075, 0.75, 7.0], "600 K": [0.0064, 0.064, 0.63, 5.9], "900 K": [0.0055, 0.055, 0.55, 5.2]}, "conductivity_over_relaxation_time_by_axis_1e18_per_ohm_m_s": {"a": {"300 K": [0.0086, 0.086, 0.85, 7.6], "600 K": [0.0068, 0.068, 0.67, 6.1], "900 K": [0.0057, 0.057, 0.56, 5.2]}, "c": {"300 K": [0.0054, 0.054, 0.55, 5.7], "600 K": [null, null, null, null], "900 K": [null, null, null, null]}}, "fermi_level_below_the_valence_band_top_eV": {"300 K": [-0.16, -0.1, -0.04, 0.03], "600 K": [-0.37, -0.25, -0.13, 0.01], "900 K": [-0.59, -0.41, -0.23, -0.03]}, "conductivity_mass_in_electron_masses": {"300 K": [3.7, 3.7, 3.8, 4.0], "600 K": [4.4, 4.4, 4.5, 4.7], "900 K": [5.1, 5.1, 5.1, 5.5]}, "seebeck_mass_in_electron_masses": {"300 K": [6.2, 6.2, 6.1, 5.3], "600 K": [4.2, 4.2, 4.2, 3.6], "900 K": [3.1, 3.1, 3.0, 2.6]}, "highest_power_factor_over_relaxation_time_1e10_W_per_m_K2_s": {"300 K": 14, "600 K": 17, "900 K": 16}, "doping_at_that_power_factor_per_cm3": {"300 K": 6e+20, "600 K": 8e+20, "900 K": 8e+20}, "seebeck_coefficient_at_that_power_factor_microvolt_per_K": {"300 K": 181, "600 K": 192, "900 K": 199}, "gap_of_these_bands_eV": 2.05}, "ground_state": {"method": "r²SCAN+rVV10", "program": "dft", "energy_above_hull_meV_per_atom": 0, "magnetic_order": "none"}, "notes_on_the_results": {"notes": ["The bands have a gap of 2.05 eV, against a gap of 2.23 eV without spin–orbit coupling.", "Within 0.3 eV of their top, the valence bands have maxima at M (one valley, shared by 2 bands) and at Γ (one valley, 0.01 eV lower). Valleys with a barrier of under 15 meV between them count as one. Where two bands cross, the interpolation can make the crossing look like a valley.", "The sums count the calculated bands' states within 1.2 eV of the band edges, with BoltzTraP2's limit on the Fermi function's argument (fd._FD_XMAX) set to 60. For the second set, our script finds the mean squared velocity at each energy in bins of 0.005 meV, on up to eight randomly shifted k-meshes.", "BoltzTraP2 interpolated the bands from 351 k-points that symmetry leaves distinct, and misses further points near the edges by about 1 meV. The crystal's lattice planes lie up to 11.0 Å apart, so each k-point near a band edge was put on a line of 16 across the zone, at right angles to those planes. As a check, the sums were repeated with lines of half as many, and with a Fourier series that is smoother from one line to the next, each time with other random shifts. That changes the given tables of Seebeck coefficients and conductivities by 5% or less, with a coefficient's size taken as at least 86 μV/K and at most 500. Any that it changes by over 5%, or doesn't give, is null, as is an axis's coefficient wherever its conductivity is. So is any mass or power factor that rests on one, or itself changes by over 10%, or whose best doping isn't settled."]}, "run_times": {"this_property": ["r²SCAN single point, 2 runs (18 atoms): 21 s (64 k-points) and 40 s (36 k-points) on 4 vCPUs (Intel Xeon).", "r²SCAN single point with band energies, 2 runs (18 atoms, 36 k-points): 9 s (bands at 20 k-points) and 16 s (bands at 29 k-points) on 16 vCPUs.", "r²SCAN single point with band energies, 3 runs (18 atoms, 36 k-points, bands at 10 k-points): 17 to 19 s each on 4 vCPUs (Intel Xeon), summing to 54 s.", "r²SCAN+SOC single point with band energies, 3 runs (18 atoms, 36 k-points): from 25 s (bands at 15 k-points) to 1.8 min (bands at 86 k-points) on 16 vCPUs, summing to 2.7 min.", "r²SCAN+SOC single point with band energies, 2 runs (18 atoms, 36 k-points): 74 s (bands at 127 k-points) and 3.2 min (bands at 128 k-points) on 16 vCPUs (Intel Xeon).", "BoltzTraP2, band interpolation and Boltzmann transport, 3 runs (18 atoms, 20 bands): from 10 s (351 irreducible k-points) to 13 s (188 irreducible k-points) on 4 vCPUs (AMD EPYC), summing to 35 s.", "BoltzTraP2, band interpolation and search for valleys (18 atoms, 20 bands, 102 irreducible k-points): 2 s on 4 vCPUs (AMD EPYC).", "Together these used 2.2 vCPU-hours."]}}